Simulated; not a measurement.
{"formula": "La2Pd2SiAs", "space_group": "P-6m2", "property": "optical response and colour of a metal", "method": {"name": "r²SCAN", "program": "dft", "known_error": "In our tests on 21 metals, its reflectance near 633 nm missed the measured one by 4 percentage points in the median, but by 19 to 28 in copper, TiN and AuAl₂, and in an earlier test by 38 in VN."}, "notes": ["The spectrum is that of independent particles, without local fields or spin–orbit coupling. The free electrons' damping isn't calculated, but taken as 0.1 eV. The transitions between bands are smeared by 0.1 eV, and their lifetimes, which would smooth peaks and dips, are left out.", "A reflectance is a flat surface's at normal incidence, and the colour is that of its mirror reflection in daylight. They and ε are means over polarisations. The film is free-standing and has that mean ε, and the sunlight is AM1.5G. The sphere is far smaller than the wavelength, and a value for a range is a mean over photon energy. The dip is the lowest clear local minimum from 390 to 750 nm, and its place is only rough.", "r²SCAN misplaces the f levels of La, so the transitions from or to them are unreliable.", "The lowest plasmon is taken as the first energy at which ε₁ rises through zero with an ε₂ under 2, or under 5 if that zero is sharp. The strongest peak of energy loss can lie far higher. Over 8 eV ε₁ often grazes zero, so the plasmon can be many eV wide, and another zero could have counted. Its energy hasn't been tested against measurement."], "structure": {"cell": {"a": 4.327, "c": 8.349}, "sites": [["La", "2g", 0, 0, 0.2504], ["Pd", "1c", "1/3", "2/3", 0], ["Pd", "1f", "2/3", "1/3", 0.5], ["Si", "1d", "1/3", "2/3", 0.5], ["As", "1e", "2/3", "1/3", 0]], "relaxed_in": "r²SCAN", "starting_structure": "a calculated one from the Open Quantum Materials Database"}, "values": {"unscreened_plasma_energy_of_free_electrons_eV": 3.11, "least_unscreened_plasma_energy_over_polarisations_eV": 0.98, "polarisation_of_plasmon_and_onset": "across c", "lowest_plasmon_eV": 13.31, "interband_onset_eV": null, "reflectance_percent": {"450 nm": 37, "550 nm": 31, "633 nm": 46, "650 nm": 47}, "permittivity_at_633_nm": {"ε1": -0.55, "ε2": 12}, "dip_in_reflectance": {"wavelength_nm": 540, "reflectance_percent": 30}, "interband_ε2": {"0.5 eV": 26, "0.75 eV": 28, "1 eV": 27, "1.25 eV": 22, "1.5 eV": 17, "2 eV": 11, "3 eV": 10, "5 eV": 7.9}, "plasmonic_quality_−ε1/ε2_at_633_nm": 0.05, "colour_CIELAB": {"L*": 66, "a*": 12, "b*": -1, "C*": 12}, "sunlight_absorbed_by_an_opaque_piece_percent": 51, "daylight_through_a_10_nm_film_percent": 46, "width_of_hyperbolic_range_eV": 0.09, "absorption_of_a_small_sphere_in_water_um2_per_um3": {"400 to 700 nm": 18, "700 to 1350 nm": 7.0}, "mean_interband_ε2_from_800_to_2500_nm": 25}, "ground_state": {"method": "r²SCAN", "program": "dft", "energy_above_hull_meV_per_atom": 68, "magnetic_order": "none"}, "notes_on_the_results": {"notes": ["The free electrons' plasma energy is 3.11 eV (3.7 across c and 1.0 along c). The plasmon is given for light polarised across c, where the crystal conducts best. That polarisation's ε₁ first rises through zero at 2.08 eV, but with an ε₂ of 7.5 that is too damped to count as a plasmon. The lowest zero that is sharp, or has little loss, is the plasmon at 13.31 eV.", "Up to 8 eV, the mean ε₂ of the transitions between bands has local peaks of 29 at 0.7 eV and 13 at 3.6 eV. For light polarised across c, the ε₂ of the transitions between bands is already over 1 at 0.3 eV, the lowest energy that is looked at, so no onset is given. A clear window, in which it stays under 1 just above the plasmon, is looked for only where the plasmon lies under 5 eV.", "At 633 nm, by axis, ε is −0.99 + 8.6i across c and 0.33 + 19i along c. Depending on the polarisation, it reflects 42% across c and 52% along c, a contrast of 10 points.", "Between 0.5 and 5 eV, a small sphere of it in water absorbs with its most prominent peak at 2.15 eV, where its cross-section for each volume is 22 μm² per μm³ and ε is 1.0 + 6.7i for the polarisation that absorbs most. By 5 eV that cross-section has risen further, to 56. The sphere's plasmon needs ε₁ near −3.5 and a small ε₂.", "From 0.3 eV, the lowest energy that is looked at, to 0.39 eV the crystal is hyperbolic: ε₁ is negative for one polarisation and positive for another, and in both larger in size than ε₂. The loss matters least at 0.30 eV, where ε is −104 + 78i across c and 19 + 5.5i along c. Its upper end is set by the negative ε₁, and just beyond it ε is −45 + 46i across c."]}, "run_times": {"this_property": ["r²SCAN single point with independent-particle optics (6 atoms, 600 k-points, 112 bands, k·p interpolation between the k-points): 85 s on 4 vCPUs (AMD EPYC)."]}}